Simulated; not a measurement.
{"formula": "Hf3Mn8Al", "space_group": "Cm", "property": "orbital make-up of the electronic states", "method": {"name": "r²SCAN, with Löwdin's projections of the states", "program": "our DFT code", "known_error": "In our tests on 61 crystals, our DFT code and VASP agreed within 0.05 eV on a centre and 1 point on a share nine times in ten, but another choice of orbitals often changes a share by 10 to 60% of itself, and typically moves a centre by 0.1 eV, or by 0.3 for an early metal's d and 0.7 for a metal's p."}, "notes": ["Our DFT code projects the states on free atoms' orbitals, made orthogonal by Löwdin's method, and our own script averages over energy, so counts and shares are approximate.", "A shell's centre is the mean energy of the middle 80% of its filled states, over all its element's atoms, and its marks are the means around their 10% and 90% points. Its count includes its share of the bonds, so a formally empty shell has one too.", "Energies are from the Fermi level, and states are counted down to −12 eV, or −17 for Hf 5d and Al 3p. A shell may have gaps between its marks, so its centre is a mean and needn't be a level. Weight in a distant band can pull a mark far out, and the centre too.", "Densities of states are of both spins, and are converged to about 5%, except beside narrow peaks and in dips. Those at the Fermi level are averaged over about 0.1 eV, so beside a steep edge they take in its tail.", "The rest of the states lies in shells that aren't named, such as most elements' outer s, or in no orbital, as between the atoms. Most metals' empty p shells aren't projected on, so their neighbours' counts and shares take in part of that weight.", "These states are calculated without spin–orbit coupling, which would split Hf 5d.", "The remaining notes are on the crystal's structure and ground state.", "A non-collinear magnetic order, of which none was calculated, may be lower.", "r²SCAN can give a metal moments that are too large, or that the real one lacks, and can choose the wrong order.", "r²SCAN's large moments on Mn made several metals' volumes over 5% too large in our tests."], "caution": "The crystal's structure or ground state is in some doubt; see the notes after the results.", "values": {"filled_shells": {"Hf 5d": {"electrons_per_atom": 3.3, "centre_eV": -2.0, "lower_mark_eV": -4.4, "upper_mark_eV": -0.4}, "Mn 3d": {"electrons_per_atom": 5.7, "centre_eV": -2.71, "lower_mark_eV": -4.1, "upper_mark_eV": -0.8}, "Al 3p": {"electrons_per_atom": 2.7, "centre_eV": -3.1, "lower_mark_eV": -5.6, "upper_mark_eV": -0.8}}, "states_at_the_fermi_level_per_eV_per_atom": 0.69, "mean_states_per_eV_per_atom_in_ranges_from_the_fermi_level": {"−1.5 to 0 eV": 0.89, "−0.3 to 0 eV": 0.83, "0 to 0.3 eV": 0.72, "0 to 1.5 eV": 0.99}, "shares_at_the_fermi_level_percent": {"Mn 3d": 55, "Hf 5d": 24, "Al 3p": 2, "the rest": 19}, "states_at_the_fermi_level_per_eV_per_atom_of_its_element": {"Hf 5d": 0.65, "Mn 3d": 0.57, "Al 3p": 0.2}}, "structure": {"cell": {"a": 8.606, "b": 5.183, "c": 8.718, "beta": 108.18}, "sites": [["Hf", "2a", 0, 0, 0], ["Hf", "2a", 0.1228, 0, 0.3744], ["Hf", "2a", 0.5019, 0, 0.5053], ["Mn", "2a", 0.0424, 0, 0.6849], ["Mn", "2a", 0.3127, 0, 0.9334], ["Mn", "2a", 0.5477, 0, 0.1837], ["Mn", "2a", 0.8056, 0, 0.435], ["Mn", "4b", 0.2967, 0.25, 0.6937], ["Mn", "4b", 0.2999, 0.2511, 0.1881], ["Al", "2a", 0.6304, 0, 0.8858]], "relaxed_in": "r²SCAN", "starting_structure": "a calculated one from the Alexandria database"}, "ground_state": {"method": "r²SCAN", "program": "our DFT code", "energy_above_hull_meV_per_atom": 66, "magnetic_order": "ferrimagnetic"}, "notes_on_the_results": {"notes": ["Within 1.5 eV of the Fermi level the density of states, per eV and atom and averaged over about 0.1 eV, is highest (1.17) at +0.80 eV. Within 1.5 eV of the Fermi level it is lowest (0.67) at +0.05 eV.", "The remaining notes are on the crystal's structure and ground state.", "The crystal's relaxation began in space group R3m with 12 atoms in the primitive cell, and didn't keep that symmetry.", "Another structure of this formula, one built by analogy with a form of Zr₃Mn₈Al, in space group P3m1, lies 30 meV per atom below the crystal."]}, "run_times": {"this_property": ["Our DFT code, r²SCAN single point with density of states (12 atoms, 320 k-points, 1,800-point k-mesh for the density of states, spin-polarised): 9.8 min on 16 vCPUs (Intel Xeon)."]}}